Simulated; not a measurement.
{"formula": "Y2GaGe", "space_group": "Amm2", "property": "relaxed structure and formation energy", "method": {"name": "r²SCAN", "program": "dft", "known_error": "On alloys and other crystals with few anions or none in our tests, it missed measured formation enthalpies by 0.05 eV per atom and volumes by 1.5% on average. Its competing phases and elements may have used any of our builds. Put on one zero, their energies agreed within 0.13 meV per atom in nine of ten, but about one magnetic run in fifty ended in another state."}, "notes": ["A learned potential took the relaxation's first steps, and DFT finished it. No distortion of lower symmetry was looked for, except any that an order of spins or orbitals brings, so the crystal may be unstable against one.", "The hull is built from a list of measured and predicted phases of these elements, in the same method. Most of those were relaxed by a learned potential and then loosely by DFT, which in a few left the potential's cell as it was.", "In our tests the cohesive energies of 22 transition metals missed by 0.4 eV per atom on average, and a compound carries its elements' errors in proportion.", "The states at the Fermi level are averaged over about 0.1 eV.", "A label such as Y1 counts that element's sites, in the structure's order.", "The formation energy is relative to hcp Y (ferromagnetic in r²SCAN, unlike the real metal; the moments lower that metal by about 40 meV per Y atom), α-Ga and diamond Ge."], "caution": "Some of these results are doubtful; see the notes after them.", "values": {"formation_energy_eV_per_atom": -0.917, "energy_above_hull_meV_per_atom": 0, "cohesive_energy_eV_per_atom": 4.66, "band_gap_eV": 0.0, "states_at_fermi_level_per_eV_per_atom": 0.35, "unenhanced_sommerfeld_coefficient_mJ_per_K2_per_mol_of_atoms": 0.82, "density_g_per_cm3": 5.73, "volume_Å3_per_atom": 23.21, "magnetic_order": "antiferromagnetic", "kind_of_order_is_decided_in_this_method": true, "net_moment_μB_per_formula_unit": 0.0, "dimensions_of_bonding": 3, "is_polar": true, "nearest_neighbours_Å": {"Ga–Ge": 2.6, "Y–Ga": 3.01, "Y–Ge": 3.02}, "neighbours": {"Y1": "4 Ge at 3.02 Å, 3 Ga (1 at 3.04 and 2 at 3.20 Å) and 6 Y (2 at 3.63 and 4 at 3.77 Å)", "Y2": "4 Ga at 3.01 Å, 3 Ge (1 at 3.06 and 2 at 3.19 Å) and 6 Y (2 at 3.63 and 4 at 3.77 Å)", "Ga": "2 Ge at 2.60 Å (100° apart) and 7 Y (4 at 3.01, 1 at 3.04 and 2 at 3.20 Å)", "Ge": "2 Ga at 2.60 Å (100° apart) and 7 Y (4 at 3.02, 1 at 3.06 and 2 at 3.19 Å)"}, "shortest_distances_of_other_pairs_Å": {"Ga–Ga": 3.99, "Ge–Ge": 3.99}, "lowest_mixture_of_other_formulas": [{"formula": "Y4Ge3", "space_group": "I-43d", "share_of_atoms": 0.583, "formation_energy_eV_per_atom": -1.013, "structure_is_by_analogy": true}, {"formula": "YGa2", "space_group": "P6/mmm", "share_of_atoms": 0.25, "formation_energy_eV_per_atom": -0.773, "structure_is_from": "the Materials Project"}, {"formula": "YGa", "space_group": "Cmcm", "share_of_atoms": 0.167, "formation_energy_eV_per_atom": -0.764, "structure_is_from": "the Materials Project"}], "energy_above_that_mixture_meV_per_atom": -5}, "structure": {"cell": {"a": 3.985, "b": 4.312, "c": 10.806}, "sites": [["Y", "2a", 0, 0, 0], ["Y", "2b", 0.5, 0, 0.281], ["Ga", "2a", 0, 0, 0.7183], ["Ge", "2b", 0.5, 0, 0.5639]], "relaxed_in": "r²SCAN", "before_relaxation": {"source": "a calculated one from the Open Quantum Materials Database", "space_group": "Amm2", "cell": {"a": 3.993, "b": 4.331, "c": 10.761}, "sites": [["Y", "2a", 0, 0, 0], ["Y", "2b", 0.5, 0, 0.277], ["Ga", "2a", 0, 0, 0.7206], ["Ge", "2b", 0.5, 0, 0.557]]}}, "notes_on_the_results": {"notes": ["Another structure of this formula, one from OQMD in space group P2_1/m, lies 6 meV per atom above the crystal.", "Only some starts reach its moments, and DFT often gives such a metal moments that the real one lacks, so this one's may not be real."]}, "run_times": {"relaxation_and_ground_state": ["The learned potential PET-MAD, first guess at the structure, which DFT may not use (4 atoms): 11 s on 4 vCPUs (AMD EPYC).", "r²SCAN single point, 9 runs: from 7 s (4 atoms, 320 k-points, light settings) to 24 s (8 atoms, 160 k-points, spin-polarised, light settings) on 4 vCPUs (AMD EPYC), summing to 2.1 min.", "r²SCAN single point, 3 runs (8 atoms, spin-polarised): from 11 s (256 k-points, light settings) to 23 s (1,152 k-points) on 16 vCPUs (AMD EPYC), summing to 47 s.", "r²SCAN relaxation (4 atoms, 400 k-points, 5 steps): 16 s on 4 vCPUs (AMD EPYC).", "r²SCAN relaxation, 2 runs: 14 s (8 atoms, 210 k-points, spin-polarised, 4 steps) and 22 s (4 atoms, 2,304 k-points, 5 steps) on 16 vCPUs (AMD EPYC).", "r²SCAN single point with band energies (8 atoms, 1,152 k-points, bands at 216 k-points, spin-polarised): 36 s on 16 vCPUs (AMD EPYC).", "Together these used 42 vCPU-minutes."]}}